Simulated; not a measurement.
{"formula": "KNa2TiF6", "space_group": "P1", "property": "relaxed structure and formation energy", "method": {"name": "r²SCAN+U (U = 1.4 eV on Ti)", "program": "dft", "known_error": "On oxides and halides with a U in our tests, it missed measured formation enthalpies by 0.03 eV per atom and volumes by 1% on average. Its competing phases and elements may have used any of our builds. Put on one zero, their energies agreed within 0.13 meV per atom in nine of ten, but about one magnetic run in fifty ended in another state."}, "notes": ["A learned potential took the relaxation's first steps, and DFT finished it. No distortion of lower symmetry was looked for, except any that an order of spins or orbitals brings, so the crystal may be unstable against one.", "The hull is built from a list of measured and predicted phases of these elements, in the same method. Most of those were relaxed by a learned potential and then loosely by DFT, which in a few left the potential's cell as it was.", "The energies of the metals with a U, and of O₂, F₂ and Cl₂, each have a shift that is fitted to measured formation enthalpies.", "In our tests on fluorides of Cr and Co, the method favoured the metal's higher valence by about 0.2 eV per metal atom, which bears on the energy above the hull.", "A label such as Na1 counts that element's sites, in the structure's order.", "The formation energy is relative to bcc K, bcc Na, Ti's fitted energy and F₂'s fitted energy.", "In our tests on five chlorides and bromides, the gap in r²SCAN with a U was up to 1.5 eV too narrow. We have tested no fluoride, whose gap may be several eV too narrow.", "r²SCAN+U can choose the wrong magnetic order, or give one to a crystal that really has none.", "A U can give moments to a compound with one d electron that really has none, as it does the metal SrVO₃, and VO₂, whose ions really pair.", "With a U, an order of the d orbitals can distort a crystal far more than it really does."], "caution": "Some of these results are doubtful; see the notes after them.", "structure": {"cell": {"a": 5.747, "b": 5.771, "c": 6.089, "alpha": 61.83, "beta": 89.45, "gamma": 60.27}, "sites": [["K", "1a", 0, 0, 0], ["Na", "1a", 0.276, 0.441, 0.8351], ["Na", "1a", 0.7893, 0.4246, 0.377], ["Ti", "1a", 0.4827, 0.038, 0.4439], ["F", "1a", 0.1167, 0.4502, 0.1997], ["F", "1a", 0.2521, 0.9092, 0.635], ["F", "1a", 0.4376, 0.9239, 0.1911], ["F", "1a", 0.562, 0.2026, 0.6408], ["F", "1a", 0.6457, 0.2376, 0.2033], ["F", "1a", 0.8417, 0.6018, 0.645]], "relaxed_in": "r²SCAN+U (U = 1.4 eV on Ti)", "before_relaxation": {"source": "a calculated one from the Alexandria database", "space_group": "R3", "cell": {"a": 5.854, "c": 15.678}, "sites": [["K", "3a", 0, 0, 0], ["Na", "3a", 0, 0, 0.2086], ["Na", "3a", 0, 0, 0.7221], ["Ti", "3a", 0, 0, 0.5181], ["F", "9b", 0.0435, 0.3683, 0.1189], ["F", "9b", 0.0857, 0.6988, 0.2655]]}}, "values": {"formation_energy_eV_per_atom": -3.294, "energy_above_hull_meV_per_atom": 45, "band_gap_eV": 2.1, "gap_is_direct": true, "least_direct_gap_eV": 2.1, "density_g_per_cm3": 2.77, "volume_Å3_per_atom": 14.78, "magnetic_order": "ferromagnetic", "kind_of_order_is_decided_in_this_method": false, "net_moment_μB_per_formula_unit": 1.0, "dimensions_of_bonding": 3, "is_polar": true, "nearest_neighbours_Å": {"Ti–F": 1.95, "Na–F": 2.19, "K–F": 2.5}, "neighbours": {"K": "6 F at 2.50 to 2.76 Å [KF₆ octahedron, uneven bonds, angles 78 to 105°]", "Na1": "6 F at 2.27 to 2.46 Å [NaF₆ octahedron, angles 66 to 105°]", "Na2": "6 F at 2.19 to 2.49 Å [NaF₆ octahedron, uneven bonds, angles 69 to 104°]", "Ti": "6 F at 1.95 to 2.02 Å [TiF₆ octahedron, angles 83 to 99°]", "F1, F2, F3, F4, F5 and F6": "1 Ti at 1.95 to 2.02 Å, 2 Na at 2.19 to 2.49 Å and 1 K at 2.50 to 2.76 Å"}, "shortest_distances_of_other_pairs_Å": {"Na–Ti": 3.13, "K–Na": 3.2, "K–Ti": 3.99}, "lowest_mixture_of_other_formulas": [{"formula": "Na3TiF6", "space_group": "P2_1/c", "share_of_atoms": 0.5, "formation_energy_eV_per_atom": -3.308, "structure_is_from": "the Materials Project"}, {"formula": "K2NaTiF6", "space_group": "Immm", "share_of_atoms": 0.5, "formation_energy_eV_per_atom": -3.37, "structure_is_from": "the Materials Project"}], "energy_above_that_mixture_meV_per_atom": 45}, "notes_on_the_results": {"notes": ["The lowest orders that were compared lie within 1 meV per magnetic atom of each other, so in this method the crystal would order only below about 10 K, if at all, unless other pairs of spins couple more strongly.", "The crystal's relaxation began in space group R3 with 10 atoms in the primitive cell, and didn't keep that symmetry.", "Through its 6 F, Na1 shares a face with 1 Ti, and corners with 6 Na (Na–F–Na 120 to 142°) and 3 Ti. Through its 6 F, Na2 shares edges with 3 Ti, and corners with 6 Na (Na–F–Na 120 to 142°). Through its 6 F, Ti shares a face with 1 Na, edges with 3 Na, and corners with 3 Na. That count leaves out K.", "Another structure of this formula, one from the Materials Project in space group Immm, lies 121 meV per atom above the crystal.", "The magnetic order is undecided, since the lowest states are too close to rank with confidence.", "Occupations of the d shells' natural orbitals, out of 1 for each spin, with U = 1.4 eV on Ti: Ti, majority 0.99, 0.19, 0.16, 0.10 × 2 and minority 0.18, 0.16, 0.09 × 2, 0.07.", "The electrons with a U may settle in several states, and this is the lowest that a search found in this cell. The orbitals with a U have less symmetry than the starting structure, and the atoms were free to follow.", "The band gap is direct, at the zone-boundary point k = (0.5, 0, 0). Both edges of the gap belong to the majority spin. The conduction bands are as low at Γ, to within 0.01 eV. Here k is in the reciprocal axes of the conventional cell."]}, "run_times": {"relaxation_and_ground_state": ["The learned potential PET-MAD, first guess at the structure, which DFT may not use (10 atoms): 9 s on 4 vCPUs (Intel Xeon).", "r²SCAN+U single point, 8 runs (10 atoms): from 10 s (4×4×4 k-mesh, light settings) to 69 s (4×4×4 k-mesh, spin-polarised) on 4 vCPUs (Intel Xeon), summing to 4.3 min.", "r²SCAN+U single point, 8 runs (20 atoms, spin-polarised): from 12 s (32 k-points, light settings) to 77 s (168 k-points) on 16 vCPUs (Intel Xeon), summing to 3.2 min.", "r²SCAN+U search for the lowest filling of the orbitals, 3 runs (10 atoms, spin-polarised, light settings): from 99 s to 2.4 min (both of those: 3×3×3 k-mesh) on 4 vCPUs (Intel Xeon), summing to 6.2 min.", "r²SCAN+U relaxation, 5 runs (10 atoms, spin-polarised): from 48 s (4×4×4 k-mesh, 5 steps) to 2.1 min (4×4×4 k-mesh, 22 steps) on 16 vCPUs (Intel Xeon), summing to 6.6 min.", "r²SCAN+U single point with band energies, 2 runs (10 atoms, 336 k-points, spin-polarised): 22 s (bands at 47 k-points) and 61 s (bands at 231 k-points) on 16 vCPUs.", "Together these used 3.7 vCPU-hours."]}}